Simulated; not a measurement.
{"series": "on α-cristobalite SiO₂(101) with 4.9 single silanols per nm²: first TaCl₅ binds at O–H and loses Cl as HCl; then H₂O replaces the grafted group's Cl with OH, releasing HCl (four times); and in this step M(NMe₂)₄ binds at the grafted group's O–H and loses NMe₂ as HNMe₂", "what_changes": "the central atom M", "about": "These values are gathered from the members' own records, and the series may have further members that aren't given here. A pair of members is compared in the methods that have both. The methods disagree on it if two put it in opposite orders, each by more than any stated margin, and it's otherwise too close to tell if one is within that margin. Signs are counted likewise. A percentage is null where the mean size is within the margin. Agreement between methods doesn't show that they're right.", "quantities": [{"quantity": "the largest rise on the whole way from the reactants to the products, any desorption included, in eV", "methods_and_checks": [{"for": ["Sn"], "about": "Plane-wave PAW DFT on slabs in VASP 6.6.1, with no zero-point terms. A learned potential proposed the structures, r²SCAN+rVV10 converged them, and any other method is a single point on those. This sort of step missed our check against measurements. Against 4 measured apparent activation energies, of silanes with silica's OH and of water with Al–CH₃, with zero-point terms added, r²SCAN+rVV10 was off by 0.27 eV on average (31% of their mean size), and too low in 2. On the same structures the error was 0.26 eV (30%) in HSE06-D3(BJ), 0.28 eV (33%) in rev-vdW-DF2, 0.48 eV (56%) in RPBE. Of 5 differences over 0.3 eV between those cases, r²SCAN+rVV10 had the right sign in 3, and was off by 0.45 eV (55%) on average. One reference was measured in supercritical CO₂, and one is our slope through two measured rates. No barrier of a metal precursor, or on a nitride, was checked. As a rough test of energies, one molecule's ligand exchanges in r²SCAN+rVV10 released this share of a whole cycle's measured heat, which includes the film's condensation: 72% for Al₂O₃. These checks, and any counts of repeated searches, are from calculations in our DFT code, another code. On our DFT code's structures for 81 cases, VASP's barriers and energies differed from that code's by a mean 0.016 eV in r²SCAN+rVV10 (1.4% of their mean size), by 0.009 eV or less in HSE06-D3(BJ) and RPBE (under 1%), and by 0.031 eV in rev-vdW-DF2 (3%). In the 38 quickest of 64 cases that were repeated whole, r²SCAN+rVV10's values differed by a median 0.013 eV (1%). But three of those searches ended with another path or site, and had values up to fourfold, or 1.5 eV, apart. RPBE has no dispersion term, so can put a state that dispersion binds, as it does a large adsorbed molecule, far too high. The methods' agreement is therefore also counted without it. A value “on a cluster” is a hybrid's on the slab, corrected to the named method on a cluster that is cut from it, and so isn't independent of that hybrid's."}, {"for": ["Zr"], "about": "Plane-wave PAW DFT on slabs in VASP 6.6.1, with no zero-point terms. A learned potential proposed the structures, r²SCAN+rVV10 converged them, and any other method is a single point on those. This sort of step missed our check against measurements. Against 4 measured apparent activation energies, of silanes with silica's OH and of water with Al–CH₃, with zero-point terms added, r²SCAN+rVV10 was off by 0.27 eV on average (31% of their mean size), and too low in 2. On the same structures the error was 0.26 eV (30%) in HSE06-D3(BJ), 0.28 eV (33%) in rev-vdW-DF2, 0.48 eV (56%) in RPBE. Of 5 differences over 0.3 eV between those cases, r²SCAN+rVV10 had the right sign in 3, and was off by 0.45 eV (55%) on average. One reference was measured in supercritical CO₂, and one is our slope through two measured rates. No barrier of a metal precursor, or on a nitride, was checked. As a rough test of energies, one molecule's ligand exchanges in r²SCAN+rVV10 released this share of a whole cycle's measured heat, which includes the film's condensation: 72% for Al₂O₃. These checks, and any counts of repeated searches, are from calculations in our DFT code, another code. On our DFT code's structures for 81 cases, VASP's barriers and energies differed from that code's by a mean 0.016 eV in r²SCAN+rVV10 (1.4% of their mean size), by 0.009 eV or less in HSE06-D3(BJ) and RPBE (under 1%), and by 0.031 eV in rev-vdW-DF2 (3%). In the 38 quickest of 64 cases that were repeated whole, r²SCAN+rVV10's values differed by a median 0.013 eV (1%). But three of those searches ended with another path or site, and had values up to fourfold, or 1.5 eV, apart. RPBE has no dispersion term, so can put a state that dispersion binds, as it does a large adsorbed molecule, far too high. The methods' agreement is therefore also counted without it."}], "members": [{"member": "Sn", "note": "No saddle was found. DFT also found a path with no barrier, whose end or products lie higher.", "r²SCAN+rVV10": 0.66, "HSE06-D3(BJ)": 0.47, "rev-vdW-DF2": 0.58, "RPBE": 0.0, "ωB97M-V on a cluster": 0.57}, {"member": "Zr", "note": "No saddle was found. Its own record lists a doubt. Its largest rise ends at a product far above its lowest. In such a lowest product the bridging O usually keeps an H, and the graft can gain a further bond to the surface, which the value includes.", "r²SCAN+rVV10": 0.89, "HSE06-D3(BJ)": 0.87, "rev-vdW-DF2": 0.83, "RPBE": 0.0}], "agreement": {"margin": 0.03, "all methods but RPBE and ωB97M-V on a cluster": {"on_each_member's_sign": {"agree": 2, "disagree": 0}, "on_each_pair's_order": {"agree": 1, "disagree": 0}}, "all methods": {"on_each_member's_sign": {"agree": 0, "disagree": 0, "too_close_to_tell": 2}, "on_each_pair's_order": {"agree": 0, "disagree": 0, "too_close_to_tell": 1}}, "HSE06-D3(BJ) against r²SCAN+rVV10": {"on_each_member's_sign": {"agree": 2, "disagree": 0}, "on_each_pair's_order": {"agree": 1, "disagree": 0}, "mean_difference": -0.105, "mean_absolute_difference_as_percent_of_the_mean_size": 13.5, "mean_absolute_difference_in_changes_between_members_as_percent_of_their_mean_size": 73.9}, "rev-vdW-DF2 against r²SCAN+rVV10": {"on_each_member's_sign": {"agree": 2, "disagree": 0}, "on_each_pair's_order": {"agree": 1, "disagree": 0}, "mean_difference": -0.07, "mean_absolute_difference_as_percent_of_the_mean_size": 9.0, "mean_absolute_difference_in_changes_between_members_as_percent_of_their_mean_size": 8.7}, "RPBE against r²SCAN+rVV10": {"on_each_member's_sign": {"agree": 0, "disagree": 0, "too_close_to_tell": 2}, "on_each_pair's_order": {"agree": 0, "disagree": 0, "too_close_to_tell": 1}, "mean_difference": -0.775, "mean_absolute_difference_as_percent_of_the_mean_size": 100.0, "mean_absolute_difference_in_changes_between_members_as_percent_of_their_mean_size": 100.0}}}, {"quantity": "the reaction energy, in eV", "methods_and_checks": [{"for": ["Sn"], "about": "Plane-wave PAW DFT on slabs in VASP 6.6.1, with no zero-point terms. A learned potential proposed the structures, r²SCAN+rVV10 converged them, and any other method is a single point on those. This sort of step missed our check against measurements. Against 4 measured apparent activation energies, of silanes with silica's OH and of water with Al–CH₃, with zero-point terms added, r²SCAN+rVV10 was off by 0.27 eV on average (31% of their mean size), and too low in 2. On the same structures the error was 0.26 eV (30%) in HSE06-D3(BJ), 0.28 eV (33%) in rev-vdW-DF2, 0.48 eV (56%) in RPBE. Of 5 differences over 0.3 eV between those cases, r²SCAN+rVV10 had the right sign in 3, and was off by 0.45 eV (55%) on average. One reference was measured in supercritical CO₂, and one is our slope through two measured rates. No barrier of a metal precursor, or on a nitride, was checked. As a rough test of energies, one molecule's ligand exchanges in r²SCAN+rVV10 released this share of a whole cycle's measured heat, which includes the film's condensation: 72% for Al₂O₃. These checks, and any counts of repeated searches, are from calculations in our DFT code, another code. On our DFT code's structures for 81 cases, VASP's barriers and energies differed from that code's by a mean 0.016 eV in r²SCAN+rVV10 (1.4% of their mean size), by 0.009 eV or less in HSE06-D3(BJ) and RPBE (under 1%), and by 0.031 eV in rev-vdW-DF2 (3%). In the 38 quickest of 64 cases that were repeated whole, r²SCAN+rVV10's values differed by a median 0.013 eV (1%). But three of those searches ended with another path or site, and had values up to fourfold, or 1.5 eV, apart. RPBE has no dispersion term, so can put a state that dispersion binds, as it does a large adsorbed molecule, far too high. The methods' agreement is therefore also counted without it. A value “on a cluster” is a hybrid's on the slab, corrected to the named method on a cluster that is cut from it, and so isn't independent of that hybrid's."}, {"for": ["Zr"], "about": "Plane-wave PAW DFT on slabs in VASP 6.6.1, with no zero-point terms. A learned potential proposed the structures, r²SCAN+rVV10 converged them, and any other method is a single point on those. This sort of step missed our check against measurements. Against 4 measured apparent activation energies, of silanes with silica's OH and of water with Al–CH₃, with zero-point terms added, r²SCAN+rVV10 was off by 0.27 eV on average (31% of their mean size), and too low in 2. On the same structures the error was 0.26 eV (30%) in HSE06-D3(BJ), 0.28 eV (33%) in rev-vdW-DF2, 0.48 eV (56%) in RPBE. Of 5 differences over 0.3 eV between those cases, r²SCAN+rVV10 had the right sign in 3, and was off by 0.45 eV (55%) on average. One reference was measured in supercritical CO₂, and one is our slope through two measured rates. No barrier of a metal precursor, or on a nitride, was checked. As a rough test of energies, one molecule's ligand exchanges in r²SCAN+rVV10 released this share of a whole cycle's measured heat, which includes the film's condensation: 72% for Al₂O₃. These checks, and any counts of repeated searches, are from calculations in our DFT code, another code. On our DFT code's structures for 81 cases, VASP's barriers and energies differed from that code's by a mean 0.016 eV in r²SCAN+rVV10 (1.4% of their mean size), by 0.009 eV or less in HSE06-D3(BJ) and RPBE (under 1%), and by 0.031 eV in rev-vdW-DF2 (3%). In the 38 quickest of 64 cases that were repeated whole, r²SCAN+rVV10's values differed by a median 0.013 eV (1%). But three of those searches ended with another path or site, and had values up to fourfold, or 1.5 eV, apart. RPBE has no dispersion term, so can put a state that dispersion binds, as it does a large adsorbed molecule, far too high. The methods' agreement is therefore also counted without it."}], "members": [{"member": "Sn", "r²SCAN+rVV10": -1.32, "HSE06-D3(BJ)": -1.41, "rev-vdW-DF2": -1.2, "RPBE": -0.53, "ωB97M-V on a cluster": -1.35}, {"member": "Zr", "note": "Its own record lists a doubt. Its largest rise ends at a product far above its lowest. In such a lowest product the bridging O usually keeps an H, and the graft can gain a further bond to the surface, which the value includes.", "r²SCAN+rVV10": -2.18, "HSE06-D3(BJ)": -2.13, "rev-vdW-DF2": -1.94, "RPBE": -1.07}], "agreement": {"margin": 0.03, "all methods but RPBE and ωB97M-V on a cluster": {"on_each_member's_sign": {"agree": 2, "disagree": 0}, "on_each_pair's_order": {"agree": 1, "disagree": 0}}, "all methods": {"on_each_member's_sign": {"agree": 2, "disagree": 0}, "on_each_pair's_order": {"agree": 1, "disagree": 0}}, "HSE06-D3(BJ) against r²SCAN+rVV10": {"on_each_member's_sign": {"agree": 2, "disagree": 0}, "on_each_pair's_order": {"agree": 1, "disagree": 0}, "mean_difference": -0.02, "mean_absolute_difference_as_percent_of_the_mean_size": 4.0, "mean_absolute_difference_in_changes_between_members_as_percent_of_their_mean_size": 16.3}, "rev-vdW-DF2 against r²SCAN+rVV10": {"on_each_member's_sign": {"agree": 2, "disagree": 0}, "on_each_pair's_order": {"agree": 1, "disagree": 0}, "mean_difference": 0.18, "mean_absolute_difference_as_percent_of_the_mean_size": 10.3, "mean_absolute_difference_in_changes_between_members_as_percent_of_their_mean_size": 14.0}, "RPBE against r²SCAN+rVV10": {"on_each_member's_sign": {"agree": 2, "disagree": 0}, "on_each_pair's_order": {"agree": 1, "disagree": 0}, "mean_difference": 0.95, "mean_absolute_difference_as_percent_of_the_mean_size": 54.3, "mean_absolute_difference_in_changes_between_members_as_percent_of_their_mean_size": 37.2}}}]}